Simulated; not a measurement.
{"formula": "La2Rh3PdSn2", "space_group": "P3m1", "property": "Mössbauer parameters", "of": {"nucleus": "119Sn"}, "method": {"name": "r²SCAN", "program": "dft", "known_error": "In our tests its isomer shifts missed 27 measured ones by 0.12 mm/s on average, and its splittings were typically a quarter off, and too large for tin(II)."}, "notes": ["The parameters are for atoms at rest. Velocities are for the γ ray of 23.87 keV. The splitting has the sign of eQVzz, for the excited level's tabulated quadrupole moment Q of −132 mb (Stone, IAEA, INDC(NDS)-0833, 2021). A site's number counts its element's sites in the structure's order.", "The isomer shift is against CaSnO₃ or SnO₂, from the density at the nucleus by a straight line that is fitted to the measured shifts of 27 sites. How well it ranks similar crystals hasn't been tested.", "Spin–orbit coupling is left out, which can move the gradients at and beside Sn. In our tests it moved some heavy elements' by next to nothing, and Bi's in Bi₂Se₃ by over half."], "structure": {"cell": {"a": 4.548, "c": 9.57}, "sites": [["La", "1a", 0, 0, 0], ["La", "1b", "1/3", "2/3", 0.488], ["Rh", "1a", 0, 0, 0.3119], ["Rh", "1a", 0, 0, 0.6763], ["Rh", "1b", "1/3", "2/3", 0.1698], ["Pd", "1b", "1/3", "2/3", 0.8168], ["Sn", "1c", "2/3", "1/3", 0.2415], ["Sn", "1c", "2/3", "1/3", 0.7331]], "relaxed_in": "r²SCAN", "starting_structure": "a calculated one from the Open Quantum Materials Database"}, "values": {"sites": {"Sn1": {"isomer_shift_mm_per_s": 1.64, "quadrupole_splitting_mm_per_s": -1.15, "Vzz_1e21_V_per_m2": 13.9, "asymmetry": 0, "Vzz_axis": "along c"}, "Sn2": {"isomer_shift_mm_per_s": 1.67, "quadrupole_splitting_mm_per_s": -1.47, "Vzz_1e21_V_per_m2": 17.8, "asymmetry": 0, "Vzz_axis": "along c"}}, "mean_isomer_shift_mm_per_s": 1.65}, "ground_state": {"method": "r²SCAN", "program": "dft", "energy_above_hull_meV_per_atom": 38, "magnetic_order": "none"}, "notes_on_the_results": {"notes": ["By Löwdin's projections, Sn1's valence shell holds 1.33 s and 2.74 p electrons, of which the p orbital along the axis of Vzz holds 0.87 electrons, and the two across it 0.93 each on average; Sn2's valence shell holds 1.35 s and 2.78 p electrons, of which the p orbital along the axis of Vzz holds 0.84 electrons, and the two across it 0.97 each on average. These counts move charge from anions to cations, so they compare only between sites with like neighbours, and to about 0.03 electron. In our tests an imbalance of under 0.2 electron followed the gradient poorly. In a few test crystals an s electron was worth about +3.6 mm/s of shift, and a p electron −0.4."]}, "run_times": {"this_property": ["r²SCAN single point with electric field gradients, 2 runs (8 atoms): 19 s (1,344 k-points) and 29 s (2,916 k-points) on 16 vCPUs (AMD EPYC).", "r²SCAN single point (8 atoms, 576 k-points): 40 s on 4 vCPUs (AMD EPYC).", "Together these used 15 vCPU-minutes."]}}